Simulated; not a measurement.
{"formula": "Hg4CdTeSe4", "space_group": "I-4m2", "property": "Seebeck coefficient against doping and temperature", "of": {"carriers": "electrons"}, "method": {"name": "Boltzmann equation at a constant relaxation time, on HSE06's bands with spin–orbit coupling, as our own script fitted them to its levels and r²SCAN's", "program": "The DFT code and BoltzTraP2 26.3.1", "known_error": "In our tests on five undoped semimetals at 300 K, it had the wrong sign in two, and missed the measured coefficients by 8 to 79 μV/K, while it gave another, Fe₂VAl, a false gap of about 1 eV. In later tests with the DFT code on ScAs and WSi₂, whose bands overlap by over 1 eV, it had the right signs, and missed their small coefficients by up to 7 μV/K. In our tests on 16 doped crystals with gaps under 1 eV in r²SCAN, it missed 66 measured coefficients by 20 μV/K in the median, and nine in ten by under 70."}, "notes": ["BoltzTraP2 interpolated the bands from 154 k-points that symmetry leaves distinct, and misses further points near the edges by about 6 meV.", "The undoped values hang on the gap, and the coefficient above all on the assumption that electrons and holes have the same relaxation time.", "Each mass is that of one parabolic band with as many electrons and the same conductivity or Seebeck coefficient. Those are of the electrons alone, and count the undoped crystal's own among them.", "The values without an axis are for grains of all orientations side by side.", "While one sign of carrier conducts, the coefficient depends on how the relaxation time changes with energy, and not on its length. The second set of values has scattering in proportion to the density of states, which in doped crystals missed measurements by more, nearly always falling short, and sometimes had the wrong sign.", "Doping only moves the Fermi level in the static crystal's bands, which is crude at 10²¹ per cm³. Phonon drag and polarons are left out, and whether the crystal can be so doped or so heated isn't calculated."], "caution": "Some of these results are doubtful; see the notes after them.", "values": {"seebeck_coefficient_microvolt_per_K": null}, "structure": {"cell": {"a": 4.404, "c": 30.912}, "sites": [["Hg", "4e", 0, 0, 0.1942], ["Hg", "4e", 0, 0, 0.4037], ["Cd", "2a", 0, 0, 0], ["Te", "2c", 0, 0.5, 0.25], ["Se", "4f", 0, 0.5, 0.0476], ["Se", "4f", 0, 0.5, 0.6452]], "relaxed_in": "r²SCAN+rVV10", "starting_structure": "a calculated one, made by putting other elements into a structure from the Materials Project or the Crystallography Open Database and relaxing it with the learned potential PET-OMat"}, "ground_state": {"method": "r²SCAN+rVV10", "program": "dft", "energy_above_hull_meV_per_atom": 23, "magnetic_order": "none"}, "notes_on_the_results": {"notes": ["The fit to HSE06's levels misses by more than our check allows. So the figures are only a guide, and aren't counted as this crystal's values.", "The bands are r²SCAN's, corrected by a fit to HSE06's own levels at 60 k-points. Near the edges the fit misses a point that is left out of it by about 34 meV, on average.", "The bands have next to no gap or overlap, against a gap of 0.01 eV in r²SCAN with spin–orbit coupling. A narrow gap or an overlap can change much with the method, and these results with it.", "Within 0.3 eV of their bottom, the conduction bands have minima at Γ (one valley). Near the valence band's top the fit misses one of HSE06's own levels by 162 meV.", "If the real crystal has a gap, even HSE06 may leave it too narrow or closed, since the structure was relaxed without one, which can move the bonds that set it.", "The undoped crystal's own electrons and holes change the coefficient by 10 μV/K or more up to 10¹⁸ per cm³ at 300 K, up to 10¹⁸ at 600 K and up to 10¹⁹ at 900 K, and the second set's often at heavier doping and lower temperature too. Those values hang on the gap, and on giving electrons and holes the same relaxation time.", "A null Seebeck coefficient at one doping is where the Fermi level would lie over 0.5 eV beyond the gap, which wasn't calculated.", "The highest power factor is sought among the dopings of 10¹⁷ to 10²¹ per cm³ that give the coefficient the carriers' own sign, and leave the Fermi level within 0.5 eV of the gap. At 300, 600 and 900 K its coefficient is under 100 μV/K in size, so the carriers' own conduction of heat would leave a poor thermoelectric.", "The remaining notes are on the crystal's structure and ground state.", "The ground state's bands, in r²SCAN+rVV10, touch or overlap only slightly, and that functional can close a real gap."]}, "run_times": {"this_property": ["r²SCAN single point, 2 runs (10 atoms): 15 s (49 k-points) and 42 s (288 k-points) on 4 vCPUs (AMD EPYC).", "r²SCAN single point with band energies, 2 runs (10 atoms, 243 k-points): 33 s (bands at 245 k-points) and 35 s (bands at 91 k-points) on 16 vCPUs (AMD EPYC).", "r²SCAN single point with band energies (10 atoms, 243 k-points, bands at 3 k-points): 24 s on 4 vCPUs (AMD EPYC).", "r²SCAN+SOC single point with band energies, 8 runs (10 atoms, 200 k-points): from 44 s (bands at 13 k-points) to 87 s (bands at 62 k-points) on 16 vCPUs (AMD EPYC), summing to 8.0 min.", "Gaussian-process model of a hybrid's correction to the bands, 5 runs: 2 to 3 s each on 4 vCPUs (AMD EPYC), summing to 13 s.", "HSE06+SOC single point with band energies, 9 runs (10 atoms, 25 k-points, bands at 6 k-points, light settings): 2.5 to 3.1 min each on 32 vCPUs (AMD EPYC), summing to 26 min.", "BoltzTraP2, band interpolation and Boltzmann transport (10 atoms, 12 bands, 154 irreducible k-points): 6 s on 4 vCPUs (AMD EPYC).", "BoltzTraP2, band interpolation and search for valleys (10 atoms, 12 bands, 154 irreducible k-points): 6 s on 4 vCPUs (AMD EPYC).", "Together these used 16 vCPU-hours."]}}